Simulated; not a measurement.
{"formula": "Rb7AuO2I2", "space_group": "Imm2", "property": "orbital make-up of the electronic states", "method": {"name": "r²SCAN+rVV10, with Löwdin's projections of the states", "program": "our DFT code", "known_error": "In our tests on 61 crystals, our DFT code and VASP agreed within 0.05 eV on a centre and 1 point on a share nine times in ten, but another choice of orbitals often changes a share by 10 to 60% of itself, and typically moves a centre by 0.1 eV, or by 0.3 for an early metal's d and 0.7 for a metal's p."}, "notes": ["Our DFT code projects the states on free atoms' orbitals, made orthogonal by Löwdin's method, and our own script averages over energy, so counts and shares are approximate.", "A shell's centre is the mean energy of the middle 80% of its filled states, over all its element's atoms, and its marks are the means around their 10% and 90% points. Its count includes its share of the bonds, so a formally empty shell has one too.", "What a shell has below the lowest energy that is counted, as in the 2s bands of N, O and F, is left out, so its count can be short.", "Energies are from the valence-band top, and states are counted down to −12 eV, or −17 for Rb 4p. A shell may have gaps between its marks, so its centre is a mean and needn't be a level. Weight in a distant band can pull a mark far out, and the centre too.", "The shares of the highest filled and the lowest empty state are means over any states that are degenerate with them. Those within 0.3 eV can differ, since a flatter band nearby can outweigh that state.", "These states are calculated without spin–orbit coupling, which would split Au 5d, I 5p and Rb 4p."], "caution": "Some of these results are doubtful; see the notes after them.", "values": {"filled_shells": {"Rb 4p": {"electrons_per_atom": 6.0, "centre_eV": -11.43, "lower_mark_eV": -11.8, "upper_mark_eV": -10.9}, "Au 5d": {"electrons_per_atom": 10.0, "centre_eV": -3.58, "lower_mark_eV": -3.6, "upper_mark_eV": -3.5}, "O 2p": {"electrons_per_atom": 5.4, "centre_eV": -0.28, "lower_mark_eV": -0.5, "upper_mark_eV": -0.1}, "I 5p": {"electrons_per_atom": 5.7, "centre_eV": -2.99, "lower_mark_eV": -3.3, "upper_mark_eV": -2.6}}, "shares_within_0.3_eV_of_the_valence_band_top_percent": {"O 2p": 90, "the rest": 10}, "shares_within_0.3_eV_of_the_conduction_band_bottom_percent": {"O 2p": 6, "I 5p": 1, "the rest": 93}, "shares_of_the_highest_filled_state_percent": {"O 2p": 93, "the rest": 6}, "shares_of_the_lowest_empty_state_percent": {"O 2p": 7, "I 5p": 1, "the rest": 92}}, "structure": {"cell": {"a": 4.745, "b": 26.548, "c": 7.412}, "sites": [["Rb", "2a", 0, 0, 0], ["Rb", "4d", 0, 0.0784, 0.4564], ["Rb", "4d", 0, 0.198, 0.171], ["Rb", "4d", 0, 0.3893, 0.4409], ["Au", "2b", 0, 0.5, 0.1562], ["O", "4d", 0, 0.0976, 0.1214], ["I", "4d", 0, 0.1994, 0.6708]], "relaxed_in": "r²SCAN+rVV10", "starting_structure": "a calculated one from the Alexandria database"}, "ground_state": {"method": "r²SCAN+rVV10", "program": "our DFT code", "energy_above_hull_meV_per_atom": 103, "magnetic_order": "none"}, "notes_on_the_results": {"notes": ["The highest energy at which Rb 4p holds most of the states is −10.67 eV, and the next band begins 6.95 eV above that.", "The rest of the states lies in shells that aren't named, such as most elements' outer s, or in no orbital, as between the atoms. At the conduction-band bottom it is so large that the named shells are a poor description. Most metals' empty p shells aren't projected on, so their neighbours' counts and shares take in part of that weight.", "The remaining notes are on the crystal's structure and ground state.", "In our tests on compounds of Rh, Ir, Pd, Pt or Au with oxygen or a halogen, so narrow a gap in r²SCAN+rVV10 was typically 45 to 65% narrower than HSE06's, which may itself be too wide."]}, "run_times": {"this_property": ["Our DFT code, r²SCAN+rVV10 single point with density of states (12 atoms, 6×6×6 k-mesh, 12×12×12 k-mesh for the density of states): 4.5 min on 16 vCPUs (Intel Xeon)."]}}